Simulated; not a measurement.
{"formula": "Cs2Ru(NO)Cl5·2H2O", "space_group": "P2_1/c", "property": "refractive index and optical absorption", "method": {"name": "r²SCAN by independent particles, moved to HSE06's gap, without excitons, local fields, phonons or spin–orbit coupling", "program": "dft", "known_error": "In our tests on 54 crystals with direct gaps over 1.2 eV, it missed the refractive index measured below the gap by 3% on average, while Abbe numbers were about a quarter too high, and absorption near the edge was often only half the measured."}, "notes": ["If this gap lies between the filled and the empty d levels of Ru, excitations within that shell can absorb light far below it.", "The onsets share the error of HSE06's gap. In our tests on 13 compounds of Ru, Rh or Os without moments, to which it gave under 2.3 eV, HSE06's gap was always wider than the measured one, by 0.35 eV on average.", "The remaining notes are on the crystal's structure and ground state.", "The gap in r²SCAN is typically 20 to 30% too narrow, by our tests."], "caution": "Some of these results are doubtful; see the notes after them.", "values": {"refractive_index_at_long_wavelengths": 1.77, "electronic_permittivity": 3.13, "refractive_index_at_589_nm": 1.81, "refractive_index_at_589_nm_by_polarisation": {"at 15° from c": 1.76, "along b": 1.81, "at 29° from a": 1.87}, "birefringence_at_long_wavelengths": 0.084, "birefringence_at_589_nm": 0.102, "abbe_number": 22, "onset_of_direct_absorption_at_1_per_μm_eV": 3.59, "onset_above_band_gap_eV": 0.12, "onset_of_direct_absorption_at_10_per_μm_eV": 4.39, "direct_absorption_at_589_nm_per_μm": 0, "efficiency_of_an_ideal_solar_cell_0.5_μm_thick_by_direct_absorption_percent": 0.6}, "structure": {"cell": {"a": 11.91, "b": 7.057, "c": 16.197, "beta": 103.85}, "sites": [["Cs", "4e", 0.047, 0.0374, 0.3404], ["Cs", "4e", 0.3402, 0.6523, 0.4168], ["Ru", "4e", 0.2931, 0.1587, 0.5971], ["O", "4e", 0.1415, 0.1935, 0.0436], ["O", "4e", 0.2304, 0.656, 0.7478], ["O", "4e", 0.4929, 0.5614, 0.1698], ["N", "4e", 0.4134, 0.0286, 0.6409], ["H", "4e", 0.0898, 0.1429, 0.078], ["H", "4e", 0.1271, 0.1158, 0.9911], ["H", "4e", 0.2195, 0.7734, 0.1951], ["H", "4e", 0.2561, 0.533, 0.733], ["Cl", "4e", 0.0516, 0.5318, 0.3816], ["Cl", "4e", 0.1794, 0.6214, 0.0594], ["Cl", "4e", 0.2335, 0.1801, 0.7269], ["Cl", "4e", 0.3313, 0.1617, 0.4593], ["Cl", "4e", 0.3888, 0.0439, 0.1253]], "relaxed_in": "r²SCAN", "starting_structure": "a measured one from the Crystallography Open Database"}, "ground_state": {"method": "r²SCAN", "program": "dft", "energy_above_hull_meV_per_atom": 15, "magnetic_order": "none"}, "notes_on_the_results": {"notes": ["Every transition is moved up by 1.20 eV, which makes the least direct gap 3.47 eV, as in HSE06. That is also its band gap.", "The transition across r²SCAN's least direct gap, at Γ, is forbidden or nearly so: its Kane energy 2|p|²/m is under 0.01 eV. The first transition at that point whose mean Kane energy is 1 eV or more lies 1.08 eV higher.", "Some polarisation reaches 1 per μm at 3.58 eV, but from 3.92 to 4.25 eV none does, and only at 4.35 eV do they all. The first polarisation lies at 51° from c and the last at 16° from c, 67° apart. In between, the strongest absorption falls back to 0.00 per μm, at 4.08 eV.", "Up to 10 eV, the mean ε₂, smoothed by 0.1 eV, has 5 peaks, of which the lowest in energy and the most prominent are 3.0 at 4.5 eV, 2.6 at 5.8 eV, 5.7 at 6.6 eV and 1.9 at 7.2 eV.", "A weaker band lies below the main absorption, and the onset at 1 per μm may be either's."]}, "run_times": {"this_property": ["HSE06 single point with band energies (64 atoms, 4 k-points, bands at 6 k-points): 79 s on 32 vCPUs (Intel Xeon).", "r²SCAN single point with independent-particle optics (64 atoms, 18 k-points, 462 bands, k·p interpolation between the k-points): 81 s on 16 vCPUs (AMD EPYC).", "r²SCAN single point with independent-particle optics (64 atoms, 18 k-points, 1 k-point for the optics, 122 empty bands): 54 s on 16 vCPUs (AMD EPYC).", "Together these used 78 vCPU-minutes."]}}